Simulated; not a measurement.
{"formula": "Cu2MgSiS4", "space_group": "I-42m", "property": "spin–orbit splittings at the band edges", "method": {"name": "r²SCAN with spin–orbit coupling", "program": "dft", "known_error": "In our tests on 11 semiconductors with no atom heavier than tellurium, r²SCAN's split-off energies were typically 5% under the measured ones (in Carrier and Wei, arXiv:cond-mat/0403409), while its gaps are usually too narrow, and its spin splittings have had only one test against measurement (Sakano et al., arXiv:1205.3005)."}, "notes": ["The bands, and so the gap, were made self-consistent with spin–orbit coupling, with no atom moved.", "The remaining notes are on the crystal's structure and ground state.", "r²SCAN puts Cu's and Ag's filled d levels too high, so such a compound's gap is typically 0.6 to 1.1 eV too narrow, and can close."], "structure": {"cell": {"a": 5.391, "c": 10.228}, "sites": [["Cu", "4d", 0, 0.5, 0.25], ["Mg", "2a", 0, 0, 0], ["Si", "2b", 0, 0, 0.5], ["S", "8i", 0.2249, 0.2249, 0.3742]], "relaxed_in": "r²SCAN", "starting_structure": "a calculated one from the Open Quantum Materials Database"}, "values": {"r²SCAN_gap_without_the_coupling_eV": 2.12, "r²SCAN_gap_with_the_coupling_eV": 2.1, "valence_top_at": "Γ", "conduction_bottom_at": "Γ", "valence_spin_splitting_meV": 0, "valence_spin_splitting_coefficient_α_eV_Å": 0.09, "conduction_spin_splitting_meV": 0, "conduction_spin_splitting_coefficient_α_eV_Å": "under 0.05"}, "measured": ["Measured on Cu2MgSiS4 (orthorhombic, Pmn21): band gap 3.2 eV.", "Measured on MgCu2SiS4 (Pmn21): band gap 3.2 eV (powder, UV/Vis/NIR diffuse reflectance)."], "ground_state": {"method": "r²SCAN", "program": "dft", "energy_above_hull_meV_per_atom": 3, "magnetic_order": "none"}, "notes_on_the_results": {"notes": ["Without the coupling, neither edge is a threefold level that lies clear of the other bands, so no split-off energy is given.", "Spins at the valence edge: the band's two branches lie within 1 meV of each other. Near Γ they part by 2αk, with a linear coefficient α of 0.09 eV Å across [0 0 1] and next to nothing along it. The two branches carry next to no spin.", "Spins at the conduction edge: the band's two branches lie within 1 meV of each other. Near Γ they have no splitting that is linear in k, or one with a coefficient under 0.05 eV Å."]}, "run_times": {"this_property": ["r²SCAN+SOC single point with band energies (8 atoms, 75 k-points, with a search for the band edges over many further k-points): 14 s on 16 vCPUs (AMD EPYC)."]}}